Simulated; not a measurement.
{"formula": "W2Mn3Si", "space_group": "R-3m", "property": "plasma frequency and Fermi velocity", "method": {"name": "r²SCAN", "program": "The DFT code and BoltzTraP2 26.3.1", "known_error": "In our tests on 28 metals, its plasma frequencies missed the measured ones by 13% in the median and were mostly too high, most of all in the magnets Fe and FeSn, at 1.7 and 2.6 times the measured."}, "notes": ["BoltzTraP2 interpolated the bands from 2480 irreducible k-points. The sums over the Fermi surface are at 300 K, without spin–orbit coupling. The plasma frequency is Drude's, unscreened. All electrons are taken to have one mean free path λ, which isn't calculated. Correlations that make electrons heavier are left out.", "These are the figures of the magnetic order that is given, and can change much with that order.", "The remaining notes are on the crystal's structure and ground state.", "r²SCAN can give a metal moments that are too large, or that the real one lacks, and can choose the wrong order."], "values": {"plasma_frequency_eV": 2.22, "rms_fermi_velocity_1e5_m_per_s": 2.04, "resistivity_times_mean_free_path_1e-16_ohm_m2": 22.8, "lowest_plasma_frequency_eV": 2.02, "highest_plasma_frequency_eV": 2.32, "resistivity_times_mean_free_path_along_best_axis_1e-16_ohm_m2": 21.0, "resistivity_times_mean_free_path_along_worst_axis_1e-16_ohm_m2": 27.7}, "structure": {"cell": {"a": 4.761, "c": 11.652}, "sites": [["W", "6c", 0, 0, 0.3748], ["Mn", "9d", 0.5, 0, 0.5], ["Si", "3a", 0, 0, 0]], "relaxed_in": "r²SCAN", "starting_structure": "a calculated one from the Alexandria database"}, "ground_state": {"method": "r²SCAN", "program": "dft", "energy_above_hull_meV_per_atom": 50, "magnetic_order": "antiferromagnetic"}, "notes_on_the_results": {"notes": ["The plasma frequency is 2.32 eV in the ab plane and 2.02 along c, with a root mean square of 2.22. On their own k-mesh, these sums have 0.58 states per eV and atom at the Fermi level.", "The resistivity times λ is 21.0 × 10⁻¹⁶ Ω m² in the ab plane and 27.7 along c, with a harmonic mean of 22.8."]}, "run_times": {"this_property": ["r²SCAN single point with band energies, 14 runs (12 atoms, 784 k-points, spin-polarised): from 13 s (bands at 58 k-points) to 44 s (bands at 396 k-points) on 16 vCPUs (AMD EPYC), summing to 7.6 min.", "BoltzTraP2, band interpolation and Boltzmann transport, 5 runs (12 atoms, 16 bands): from 8 s (58 irreducible k-points) to 42 s (2,480 irreducible k-points) on 4 vCPUs (AMD EPYC), summing to 86 s.", "Together these used 2.1 vCPU-hours."]}}